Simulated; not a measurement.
{"material": "amorphous SiO₂/largely crystalline HfO₂ with an oxide layer of 50% Ba and 50% Tl", "family": "dipole layers between amorphous silica and largely crystalline hafnia", "design": {"dopant": "Tl", "codopant": "Ba", "share": 50}, "added_cations_1e14_per_cm2": {"Ba": 3.63, "Tl": 3.63}, "method": "Learned potentials made this structure. NEP89 quenched the two films, and PET-MAD relaxed them, and then, with every mass set to 25 u, melted the middle of the stack at 5000 K, held it at 3200 K for 4.5 ps, cooled it to 1400 K in 9 ps and then to 100 K, and relaxed it. r²SCAN at 500 eV (PAW, Γ point, dipole correction) then relaxed it for up to 12 steps, towards 0.12 eV/Å. Atoms tagged 0 stayed where the potentials put them, and those tagged 2 moved as one body. The undoped stacks' and crystalline oxides' values were calculated beforehand in the DFT code, with the same PAW files. A threshold shift is the vacuum step of a blank, which is the same stack with a layer of HfO₂, less this stack's.", "check_against_measurements": "This method missed its check: for six elements, differences between mean shifts were 0.32 V off, where 0.25 was allowed and predicting no change gives 0.44. That supports a large change's direction, and not its size. The other quantities are unchecked. No measured shift was compared for Ba. No measured shift was compared for Tl.", "limits": "There is no silicon channel, gate metal or fixed charge, and the layer was put at the interface by hand. The potentials have no explicit long-range electrostatics. PET-MAD's energies favour large dipoles more than r²SCAN's do, so it probably exaggerates differences between layers. The slab's free faces can set its gap. The melt's height is fixed by an assumed volume for each oxide, which the added thickness mostly repeats.", "note": "This is one small glass. Its step scatters from glass to glass by 0.6 to 1.2 V, depending on the layer, so only the mean of many is a prediction. A state's shares are as the DFT code divides it among the atoms, and another division would give other shares.", "zero_of_the_shifts": "The blank only adds HfO₂ to HfO₂, which should shift nothing, yet its vacuum step lies 0.26 ± 0.05 V from that of the stack with no layer, for an unknown cause. So the zero of these shifts is unsure by about that much, and those from the blank were mostly more negative than the measured ones.", "threshold_shift_of_all_cells_V": {"mean": -1.198, "standard_error": 0.087, "cells": 123, "mean_from_the_stack_with_no_layer": -0.944}, "r2SCAN": {"vacuum_step_hafnia_less_silica_eV": 1.563, "slab_gap_eV": 2.124, "highest_filled_state_shares": {"Si": 0.0, "O": 0.68, "Hf": 0.05, "Ba": 0.01, "Tl": 0.26}, "lowest_empty_state_shares": {"Si": 0.39, "O": 0.58, "Hf": 0.0, "Ba": 0.0, "Tl": 0.03}, "threshold_shift_V": -2.184, "largest_force_left_eV_per_angstrom": 0.1, "dopants": {"Ba": {"effective_coordination_number": 5.12, "oxygen_bond_angstrom": 2.664, "share_of_its_oxygens_on_Si": 0.24, "share_of_its_oxygens_on_Hf": 0.86}, "Tl": {"effective_coordination_number": 4.45, "oxygen_bond_angstrom": 2.667, "share_of_its_oxygens_on_Si": 0.73, "share_of_its_oxygens_on_Hf": 0.41}}, "Si_O_Si_bridges": 43, "oxygens_on_one_Si": 10, "O_O_bonds": 0}, "structure_from_the_learned_potentials": {"cell_angstrom": [10.5, 10.5, 30.0], "elements": "Si O O Si Si O O O O Si O O O Si O Si O Si O O O O Si O Si Si Si Si O O Si O O O Si Si Si Si O O O O Si O O O Si O O O O O O O O Si O O O O O O O O O Si O Si O Si O Si O O O Hf O O Hf O Hf Hf Hf O O Hf Hf O Hf O O O Hf O Hf O O O O O Hf Hf O O Hf O Hf O O O O O O Hf Hf O O Hf O O O O O Hf O Hf O O O Hf O Hf O O O Hf Hf O O Hf O O O O Ba O O Tl Ba Tl Tl O Tl O O Ba Ba O", "tags": "01111010111010101101110001110011001101001000010100111111110111100010000121221121212121122221121111212221221111211112212212112222221221121211212111111111111111", "positions_angstrom": [[6.169, 8.598, 8.698], [8.024, 0.711, 15.439], [9.628, 3.141, 10.083], [7.341, 2.055, 14.884], [8.091, 5.597, 13.555], [3.147, 6.063, 6.938], [1.817, 7.355, 11.647], [7.966, 6.501, 6.195], [5.328, 8.108, 9.966], [7.876, 8.259, 12.196], [0.091, 2.362, 15.004], [3.481, 0.656, 8.358], [6.458, 5.387, 13.831], [1.668, 5.991, 7.628], [6.404, 8.948, 12.216], [1.436, 3.488, 6.329], [2.906, 2.669, 15.173], [10.111, 10.434, 11.64], [7.749, 8.847, 8.889], [4.05, 5.392, 18.261], [4.925, 1.108, 10.376], [1.135, 9.847, 11.723], [9.06, 3.06, 6.675], [9.16, 4.525, 7.319], [2.323, 1.757, 8.546], [9.812, 4.272, 11.331], [4.966, 6.015, 13.544], [0.904, 6.917, 10.401], [2.502, 4.258, 5.316], [5.231, 5.897, 5.538], [8.833, 7.861, 9.582], [8.462, 4.9, 12.051], [0.892, 1.212, 9.067], [1.892, 6.64, 9.108], [5.083, 8.263, 11.559], [9.932, 2.42, 13.591], [6.396, 6.218, 6.682], [2.231, 8.805, 12.312], [6.425, 4.864, 7.619], [9.197, 1.808, 7.708], [8.996, 5.314, 14.807], [5.918, 7.503, 7.538], [6.14, 3.351, 7.042], [2.119, 2.193, 6.993], [5.834, 2.175, 8.112], [2.92, 2.736, 9.723], [3.899, 4.96, 5.966], [3.745, 9.114, 11.795], [10.445, 3.09, 5.734], [4.702, 3.563, 6.293], [2.316, 8.686, 13.919], [10.131, 1.089, 12.715], [0.155, 5.522, 10.723], [0.076, 3.583, 12.581], [3.132, 1.727, 12.315], [3.875, 2.245, 10.998], [4.798, 3.453, 11.527], [9.416, 0.5, 10.232], [7.493, 2.953, 6.16], [4.981, 6.703, 12.036], [8.008, 7.348, 10.86], [10.358, 8.166, 10.098], [8.309, 2.67, 13.673], [9.209, 6.753, 8.526], [0.376, 6.528, 6.708], [5.028, 0.92, 8.776], [5.867, 2.042, 14.162], [9.854, 1.72, 9.191], [5.696, 10.062, 8.276], [9.309, 6.097, 7.078], [1.32, 4.409, 7.689], [3.348, 8.156, 15.149], [7.345, 10.152, 22.866], [6.783, 7.994, 16.256], [2.091, 2.417, 24.632], [5.595, 3.788, 23.156], [6.836, 8.461, 18.892], [7.545, 5.748, 19.489], [3.847, 6.372, 24.259], [3.899, 2.806, 19.49], [2.095, 3.787, 23.159], [8.308, 1.644, 17.62], [9.094, 9.038, 23.159], [1.077, 1.339, 19.735], [5.597, 5.226, 24.683], [7.454, 3.986, 20.275], [0.53, 7.47, 20.534], [7.343, 7.626, 22.675], [0.347, 6.373, 24.259], [0.342, 7.625, 22.675], [9.094, 7.668, 24.632], [5.658, 8.974, 21.151], [3.823, 8.41, 20.436], [5.596, 10.477, 24.682], [4.091, 2.852, 13.725], [9.02, 9.382, 12.236], [10.249, 5.762, 20.142], [9.222, 3.593, 21.028], [2.092, 7.667, 24.634], [8.668, 0.917, 19.606], [2.094, 9.037, 23.16], [7.346, 6.373, 24.258], [3.839, 7.625, 22.676], [6.494, 0.393, 17.682], [0.345, 1.124, 24.257], [0.345, 10.151, 22.869], [0.302, 3.96, 19.586], [2.553, 6.592, 20.195], [9.785, 0.086, 17.507], [9.664, 3.153, 18.16], [0.341, 2.375, 22.673], [3.992, 8.216, 18.437], [4.548, 7.252, 14.474], [5.661, 9.111, 17.35], [6.928, 7.409, 20.466], [9.095, 10.476, 24.682], [3.838, 2.375, 22.673], [2.462, 6.758, 18.07], [0.346, 4.902, 22.869], [2.095, 10.476, 24.683], [2.091, 3.805, 20.936], [5.592, 2.418, 24.628], [1.976, 8.965, 21.109], [3.905, 4.856, 20.151], [2.098, 5.225, 24.684], [3.845, 1.124, 24.257], [9.092, 2.418, 24.628], [3.845, 4.902, 22.869], [5.592, 7.668, 24.63], [9.095, 3.789, 23.157], [3.816, 0.042, 20.054], [7.346, 1.125, 24.255], [3.844, 10.151, 22.869], [6.994, 2.901, 18.771], [3.892, 4.857, 13.731], [5.594, 9.039, 23.158], [2.841, 1.652, 20.588], [7.34, 2.377, 22.672], [1.357, 5.04, 18.138], [10.238, 10.344, 19.402], [9.096, 5.227, 24.682], [9.421, 8.807, 20.742], [7.346, 4.904, 22.867], [5.135, 6.574, 20.53], [6.783, 5.421, 16.96], [2.416, 7.178, 16.06], [4.09, 9.337, 15.92], [4.467, 5.293, 9.89], [9.019, 8.891, 15.716], [7.106, 2.181, 11.475], [4.687, 2.239, 17.236], [5.599, 3.941, 21.068], [1.658, 0.684, 15.916], [7.346, 2.995, 16.192], [8.157, 7.262, 13.401], [1.017, 4.587, 15.608], [6.312, 0.824, 20.397], [0.886, 8.182, 18.681]]}, "structure_after_r2SCAN": {"cell_angstrom": [10.5, 10.5, 30.0], "elements": "Si O O Si Si O O O O Si O O O Si O Si O Si O O O O Si O Si Si Si Si O O Si O O O Si Si Si Si O O O O Si O O O Si O O O O O O O O Si O O O O O O O O O Si O Si O Si O Si O O O Hf O O Hf O Hf Hf Hf O O Hf Hf O Hf O O O Hf O Hf O O O O O Hf Hf O O Hf O Hf O O O O O O Hf Hf O O Hf O O O O O Hf O Hf O O O Hf O Hf O O O Hf Hf O O Hf O O O O Ba O O Tl Ba Tl Tl O Tl O O Ba Ba O", "tags": "01111010111010101101110001110011001101001000010100111111110111100010000121221121212121122221121111212221221111211112212212112222221221121211212111111111111111", "positions_angstrom": [[6.169, 8.598, 8.698], [7.966, 0.931, 15.687], [9.631, 3.139, 10.075], [7.312, 2.229, 15.003], [8.113, 5.612, 13.569], [3.147, 6.063, 6.938], [1.808, 7.372, 11.642], [7.966, 6.501, 6.195], [5.329, 8.117, 9.972], [7.871, 8.24, 12.212], [0.135, 2.228, 14.987], [3.481, 0.656, 8.358], [6.473, 5.447, 13.815], [1.668, 5.991, 7.628], [6.388, 8.915, 12.24], [1.436, 3.488, 6.329], [2.865, 2.597, 15.225], [10.08, 10.437, 11.617], [7.749, 8.847, 8.889], [4.021, 5.62, 18.391], [4.926, 1.123, 10.369], [1.11, 9.869, 11.738], [9.06, 3.06, 6.675], [9.16, 4.525, 7.319], [2.323, 1.757, 8.546], [9.813, 4.263, 11.352], [4.958, 6.025, 13.576], [0.898, 6.907, 10.409], [2.502, 4.258, 5.316], [5.231, 5.897, 5.538], [8.822, 7.85, 9.598], [8.461, 4.903, 12.048], [0.892, 1.212, 9.067], [1.892, 6.64, 9.108], [5.061, 8.262, 11.571], [9.934, 2.407, 13.612], [6.396, 6.218, 6.682], [2.211, 8.82, 12.318], [6.425, 4.864, 7.619], [9.197, 1.808, 7.708], [9.047, 5.289, 14.778], [5.918, 7.503, 7.538], [6.14, 3.351, 7.042], [2.119, 2.193, 6.993], [5.834, 2.175, 8.112], [2.934, 2.743, 9.703], [3.899, 4.96, 5.966], [3.725, 9.128, 11.78], [10.445, 3.09, 5.734], [4.702, 3.563, 6.293], [2.294, 8.682, 13.915], [10.0, 1.118, 12.648], [0.171, 5.502, 10.727], [0.076, 3.561, 12.587], [3.138, 1.755, 12.301], [3.892, 2.274, 10.997], [4.823, 3.486, 11.48], [9.414, 0.472, 10.18], [7.493, 2.953, 6.16], [4.92, 6.708, 12.054], [7.987, 7.326, 10.863], [10.352, 8.151, 10.091], [8.319, 2.71, 13.762], [9.209, 6.753, 8.526], [0.376, 6.528, 6.708], [5.028, 0.92, 8.776], [5.868, 2.134, 14.216], [9.854, 1.72, 9.191], [5.696, 10.062, 8.276], [9.309, 6.097, 7.078], [1.32, 4.409, 7.689], [3.308, 8.17, 15.167], [7.158, 10.422, 22.948], [6.653, 8.291, 16.37], [1.905, 2.686, 24.713], [5.409, 4.057, 23.238], [6.666, 8.793, 18.975], [7.412, 6.103, 19.594], [3.66, 6.641, 24.341], [3.749, 3.035, 19.629], [1.908, 4.056, 23.24], [8.164, 1.96, 17.751], [8.908, 9.308, 23.241], [0.85, 1.751, 19.93], [5.411, 5.496, 24.764], [7.284, 4.353, 20.398], [0.371, 7.704, 20.571], [7.157, 7.896, 22.756], [0.16, 6.643, 24.341], [0.156, 7.895, 22.756], [8.908, 7.937, 24.714], [5.459, 9.293, 21.222], [3.637, 8.679, 20.515], [5.41, 10.746, 24.763], [4.033, 2.834, 13.805], [8.991, 9.376, 12.173], [10.153, 5.971, 20.21], [9.042, 3.871, 21.089], [1.905, 7.936, 24.716], [8.419, 1.326, 19.811], [1.908, 9.307, 23.242], [7.16, 6.642, 24.34], [3.653, 7.895, 22.757], [6.221, 0.738, 17.799], [0.158, 1.393, 24.338], [0.158, 10.42, 22.95], [0.196, 4.132, 19.726], [2.416, 6.853, 20.286], [9.602, 0.334, 17.812], [9.657, 3.34, 18.142], [0.154, 2.644, 22.754], [3.836, 8.464, 18.503], [4.527, 7.256, 14.518], [5.491, 9.402, 17.449], [6.759, 7.748, 20.562], [8.908, 10.746, 24.764], [3.652, 2.644, 22.755], [2.34, 6.941, 18.139], [0.16, 5.172, 22.951], [1.909, 10.745, 24.765], [1.937, 4.077, 21.047], [5.406, 2.687, 24.709], [1.76, 9.233, 21.155], [3.747, 5.13, 20.275], [1.911, 5.494, 24.766], [3.659, 1.393, 24.339], [8.906, 2.687, 24.71], [3.659, 5.171, 22.95], [5.406, 7.937, 24.712], [8.909, 4.058, 23.238], [3.572, 0.308, 20.121], [7.159, 1.394, 24.337], [3.658, 10.42, 22.951], [6.899, 3.311, 18.83], [3.929, 4.828, 13.76], [5.408, 9.308, 23.24], [2.668, 1.922, 20.742], [7.154, 2.647, 22.754], [1.337, 5.159, 18.315], [9.965, 10.76, 19.723], [8.91, 5.496, 24.764], [9.235, 9.072, 20.808], [7.159, 5.173, 22.948], [4.992, 6.865, 20.637], [6.521, 5.73, 17.116], [2.388, 7.213, 16.097], [3.981, 9.418, 15.896], [4.503, 5.288, 9.908], [8.953, 9.098, 16.081], [7.099, 2.17, 11.63], [4.626, 2.75, 17.378], [5.43, 4.204, 21.153], [1.72, 0.706, 16.273], [7.29, 3.271, 16.23], [8.206, 7.274, 13.422], [0.759, 4.466, 15.936], [6.028, 1.188, 20.509], [0.755, 8.176, 18.646]]}, "run_times": ["melt and quench of 2 cells with the learned potential PET-MAD, 64 runs (158 atoms): 1,939 to 5,186 s each on 4 vCPUs (AMD EPYC, Intel Xeon).", "r²SCAN relaxation, 123 runs (158 atoms): 122 to 1,612 s each on 16 vCPUs (AMD EPYC, Intel Xeon).", "HSE06 single point, 4 runs (158 atoms): 371 to 1,193 s each on 16 vCPUs (AMD EPYC, Intel Xeon)."]}